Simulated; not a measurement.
{"formula": "Mg3Ag4Al", "space_group": "I4/mmm", "property": "optical response and colour of a metal", "method": {"name": "r²SCAN", "program": "dft", "known_error": "In our tests on 21 metals, its reflectance near 633 nm missed the measured one by 4 percentage points in the median, but by 19 to 28 in copper, TiN and AuAl₂, and in an earlier test by 38 in VN."}, "notes": ["The spectrum is that of independent particles, without local fields or spin–orbit coupling. The free electrons' damping isn't calculated, but taken as 0.1 eV. The transitions between bands are smeared by 0.1 eV, and their lifetimes, which would smooth peaks and dips, are left out.", "A reflectance is a flat surface's at normal incidence, and the colour is that of its mirror reflection in daylight. They and ε are means over polarisations. The film is free-standing and has that mean ε, and the sunlight is AM1.5G. The sphere is far smaller than the wavelength, and a value for a range is a mean over photon energy. The dip is the lowest clear local minimum from 390 to 750 nm, and its place is only rough.", "r²SCAN puts the filled d bands of Ag too high, so any transitions from them begin too low, in a true metal by some tenths of an eV.", "The lowest plasmon is taken as the first energy at which ε₁ rises through zero with an ε₂ under 2, or under 5 if that zero is sharp. The strongest peak of energy loss can lie far higher. Over 8 eV ε₁ often grazes zero, so the plasmon can be many eV wide, and another zero could have counted. Its energy hasn't been tested against measurement."], "structure": {"cell": {"a": 4.607, "c": 13.127}, "sites": [["Mg", "2a", 0, 0, 0], ["Mg", "4e", 0, 0, 0.2528], ["Ag", "8g", 0, 0.5, 0.12], ["Al", "2b", 0, 0, 0.5]], "relaxed_in": "r²SCAN", "starting_structure": "a calculated one from the Alexandria database"}, "values": {"unscreened_plasma_energy_of_free_electrons_eV": 7.08, "least_unscreened_plasma_energy_over_polarisations_eV": 6.18, "polarisation_of_plasmon_and_onset": "across c", "lowest_plasmon_eV": 8.81, "interband_onset_eV": null, "reflectance_percent": {"450 nm": 77, "550 nm": 68, "633 nm": 58, "650 nm": 57}, "permittivity_at_633_nm": {"ε1": -1.9, "ε2": 24}, "dip_in_reflectance": {"wavelength_nm": 700, "reflectance_percent": 54}, "interband_ε2": {"0.5 eV": 75, "0.75 eV": 31, "1 eV": 16, "1.25 eV": 11, "1.5 eV": 8.2, "2 eV": 25, "3 eV": 7.4, "5 eV": 2.2}, "plasmonic_quality_−ε1/ε2_at_633_nm": 0.08, "colour_CIELAB": {"L*": 86, "a*": -4, "b*": -8, "C*": 9}, "sunlight_absorbed_by_an_opaque_piece_percent": 25, "daylight_through_a_10_nm_film_percent": 15, "width_of_hyperbolic_range_eV": 0.0, "absorption_of_a_small_sphere_in_water_um2_per_um3": {"400 to 700 nm": 11, "700 to 1350 nm": 5.1}, "mean_interband_ε2_from_800_to_2500_nm": 23}, "ground_state": {"method": "r²SCAN", "program": "dft", "energy_above_hull_meV_per_atom": 0, "magnetic_order": "none"}, "notes_on_the_results": {"notes": ["The free electrons' plasma energy is 7.08 eV (7.5 across c and 6.2 along c). The plasmon is given for light polarised across c, where the crystal conducts best. With the transitions between bands, the lowest plasmon lies at 8.81 eV, where that polarisation's ε₁ rises through zero and ε₂, with the free electrons' part, is 1.5.", "Up to 8 eV, the mean ε₂ of the transitions between bands has a local peak of 28 at 2.2 eV. For light polarised across c, the ε₂ of the transitions between bands is already over 1 at 0.3 eV, the lowest energy that is looked at, so no onset is given. A clear window, in which it stays under 1 just above the plasmon, is looked for only where the plasmon lies under 5 eV.", "At 633 nm, depending on the polarisation, it reflects 60% across c and 55% along c, a contrast of 5 points.", "Between 0.5 and 5 eV, a small sphere of it in water absorbs with its most prominent peak at 1.64 eV, where its cross-section for each volume is 13 μm² per μm³ and ε is −3.9 + 13i for the polarisation that absorbs most. By 5 eV that cross-section has risen further, to 233. The sphere's plasmon needs ε₁ near −3.5 and a small ε₂."]}, "run_times": {"this_property": ["r²SCAN single point with independent-particle optics (8 atoms, 512 k-points, 98 bands, k·p interpolation between the k-points): 86 s on 4 vCPUs (AMD EPYC)."]}}